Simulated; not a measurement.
{"formula": "SrPr2Sc2O7", "space_group": "I4/mmm", "property": "band gap", "method": {"name": "HSE06, without phonons or spin–orbit coupling", "program": "our DFT code"}, "notes": ["Real 4f levels can lie within the gap, and absorb light below it.", "Coordinates of k are in the reciprocal axes of the conventional cell.", "The remaining notes are on the crystal's structure and ground state.", "Pr is calculated as trivalent, with its 4f electrons held in the core, so their moment and levels are left out. Its PAW file is pslibrary's, regenerated with an added f projector that was set by agreement with VASP.", "Pr's filled 4f level can really lie above the anions' bands, and narrow the gap greatly. Pr₂O₃'s measured optical gap is 3.9 eV (quoted by Boust et al., arXiv:2110.00400), while in our test HSE06 gave 5.3 with Pr's 4f shell frozen."], "structure": {"cell": {"a": 4.035, "c": 20.705}, "sites": [["Sr", "2a", 0, 0, 0], ["Pr", "4e", 0, 0, 0.1823], ["Sc", "4e", 0, 0, 0.4016], ["O", "2b", 0, 0, 0.5], ["O", "4e", 0, 0, 0.293], ["O", "8g", 0, 0.5, 0.1084]], "relaxed_in": "r²SCAN", "starting_structure": "a calculated one from the Open Quantum Materials Database"}, "values": {"band_gap_eV": 5.07, "gap_type": "indirect", "valence_top_at": "zone-boundary point k = (0.5, 0.5, 0)", "conduction_bottom_at": "zone-boundary point k = (0, 0, 1)", "least_direct_gap_eV": 5.23, "least_direct_gap_at": "zone-boundary point k = (0, 0, 1)"}, "ground_state": {"method": "r²SCAN", "program": "our DFT code", "energy_above_hull_meV_per_atom": 49, "band_gap_eV": 4.15, "magnetic_order_without_4f_moments": "none"}, "notes_on_the_results": {"on_the_method": {"known_error": "In our tests on crystals other than halides to which it gave 4 to 6 eV, HSE06 missed 14 measured band gaps by 0.4 eV on average, nearly always too narrow, and 28 edges of absorption by as much, either way."}}, "run_times": {"this_property": ["Our DFT code, HSE06 single point with band energies (12 atoms, 49 k-points, bands at 4 k-points): 61 s on 16 vCPUs (AMD EPYC)."]}}